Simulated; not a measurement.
{"formula": "La5AgS8", "space_group": "I-4", "property": "Seebeck coefficient against doping and temperature", "of": {"carriers": "electrons"}, "method": {"name": "Boltzmann equation at a constant relaxation time, on r²SCAN's bands with spin–orbit coupling", "program": "The DFT code and BoltzTraP2 26.3.1", "known_error": "In our only tests with gaps over 1 eV in r²SCAN, on three oxides and TiCoSb, whose gaps reach 2.2 eV, it fell short of all 14 measured coefficients, typically by a third."}, "notes": ["BoltzTraP2 interpolated the bands from 106 k-points that symmetry leaves distinct, and misses further points near the edges by about 1 meV.", "Each mass is that of one parabolic band with as many electrons and the same conductivity or Seebeck coefficient.", "The values without an axis are for grains of all orientations side by side.", "While one sign of carrier conducts, the coefficient depends on how the relaxation time changes with energy, and not on its length. The second set of values has scattering in proportion to the density of states, which in doped crystals missed measurements by more, nearly always falling short, and sometimes had the wrong sign.", "The highest power factor is sought among the dopings of 10¹⁷ to 10²¹ per cm³ that give the coefficient the carriers' own sign, and leave the Fermi level within 0.5 eV of the gap.", "Doping only moves the Fermi level in the static crystal's bands, which is crude at 10²¹ per cm³. Phonon drag and polarons are left out, and whether the crystal can be so doped or so heated isn't calculated.", "The remaining notes are on the crystal's structure and ground state.", "r²SCAN puts Cu's and Ag's filled d levels too high, so such a compound's gap is typically 0.6 to 1.1 eV too narrow, and can close."], "caution": "Some of these results are doubtful; see the notes after them.", "structure": {"cell": {"a": 8.705, "c": 8.793}, "sites": [["Ag", "2a", 0, 0, 0], ["La", "2c", 0, 0.5, 0.25], ["La", "8g", 0.1331, 0.2508, 0.6322], ["S", "8g", 0.0677, 0.319, 0.9534], ["S", "8g", 0.0773, 0.1829, 0.3165]], "relaxed_in": "r²SCAN", "starting_structure": "a calculated one from the Materials Project"}, "values": {"net_doping_per_cm3": [1e+18, 1e+19, 1e+20, 1e+21], "seebeck_coefficient_microvolt_per_K": {"300 K": [-479, -284, -115, -41], "600 K": [-579, -382, -197, -81], "900 K": [-649, -451, -261, -116]}, "seebeck_coefficient_with_scattering_by_density_of_states_microvolt_per_K": {"300 K": [-421, -229, -68, 14], "600 K": [-510, -313, -128, 4], "900 K": [-567, -369, -177, -20]}, "seebeck_coefficient_by_axis_microvolt_per_K": {"a": {"300 K": [-479, -284, -116, -38], "600 K": [-578, -382, -196, -73], "900 K": [-645, -447, -256, -104]}, "c": {"300 K": [-479, -284, -113, -54], "600 K": [-579, -382, -199, -112], "900 K": [-666, -469, -281, -156]}}, "conductivity_over_relaxation_time_1e18_per_ohm_m_s": {"300 K": [0.03, 0.3, 2.7, 16], "600 K": [0.025, 0.25, 2.3, 15], "900 K": [0.02, 0.2, 1.9, 13]}, "conductivity_over_relaxation_time_by_axis_1e18_per_ohm_m_s": {"a": {"300 K": [0.037, 0.36, 3.3, 20], "600 K": [0.03, 0.3, 2.8, 18], "900 K": [0.024, 0.24, 2.2, 15]}, "c": {"300 K": [0.017, 0.17, 1.6, 8.4], "600 K": [0.014, 0.14, 1.3, 8.9], "900 K": [0.012, 0.12, 1.1, 8.8]}}, "undoped_seebeck_coefficient_microvolt_per_K": {"900 K": -74}, "undoped_seebeck_coefficient_with_scattering_by_density_of_states_microvolt_per_K": {"900 K": -628}, "undoped_seebeck_coefficient_by_axis_microvolt_per_K": {"a": {"900 K": 54}, "c": {"900 K": -1134}}, "undoped_conductivity_over_relaxation_time_1e18_per_ohm_m_s": {"900 K": 7.1e-05}, "undoped_conductivity_over_relaxation_time_by_axis_1e18_per_ohm_m_s": {"a": {"900 K": 9.5e-05}, "c": {"900 K": 2.3e-05}}, "undoped_carriers_of_each_sign_per_cm3": {"900 K": 1900000000000000.0}, "fermi_level_above_the_conduction_band_bottom_eV": {"300 K": [-0.08, -0.02, 0.07, 0.28], "600 K": [-0.22, -0.1, 0.04, 0.25], "900 K": [-0.4, -0.22, -0.03, 0.22]}, "conductivity_mass_in_electron_masses": {"300 K": [0.93, 0.94, 1.0, 1.8], "600 K": [1.1, 1.1, 1.2, 1.9], "900 K": [1.4, 1.4, 1.5, 2.2]}, "seebeck_mass_in_electron_masses": {"300 K": [0.89, 0.9, 0.92, 1.4], "600 K": [0.97, 0.97, 1.0, 1.4], "900 K": [1.1, 1.1, 1.2, 1.4]}, "highest_power_factor_over_relaxation_time_1e10_W_per_m_K2_s": {"300 K": 3.7, "600 K": 9.8, "900 K": 18}, "doping_at_that_power_factor_per_cm3": {"300 K": 7e+19, "600 K": 3e+20, "900 K": 7e+20}, "seebeck_coefficient_at_that_power_factor_microvolt_per_K": {"300 K": -139, "600 K": -133, "900 K": -137}, "gap_of_these_bands_eV": 1.86}, "ground_state": {"method": "r²SCAN", "program": "dft", "energy_above_hull_meV_per_atom": 28, "magnetic_order": "none"}, "notes_on_the_results": {"notes": ["The bands have a gap of 1.86 eV, against a gap of 1.86 eV without spin–orbit coupling. r²SCAN puts empty f bands too low and filled ones too high, so these results would be unreliable if the narrow f bands of La lay near a band edge, which this calculation doesn't tell.", "Within 0.3 eV of their bottom, the conduction bands have minima at Γ (one valley).", "The undoped values hang on the gap, and the coefficient above all on the assumption that electrons and holes have the same relaxation time. At 900 K they hold only for a perfect crystal, since a real one's defects can outnumber so few carriers. At 900 K the coefficient can be tens of μV/K off, since the sums count no state over 18 kT from the Fermi level. At 300 and 600 K the gap is too wide for the sums to give them."]}, "run_times": {"this_property": ["r²SCAN+SOC single point with band energies, 3 runs (14 atoms, 3×3×3 k-mesh): from 11 s (bands at 12 k-points) to 2.5 min (bands at 114 k-points) on 16 vCPUs, summing to 3.0 min.", "BoltzTraP2, band interpolation and Boltzmann transport (14 atoms, 30 bands, 106 irreducible k-points): 8 s on 4 vCPUs (AMD EPYC).", "BoltzTraP2, band interpolation and search for valleys (14 atoms, 30 bands, 106 irreducible k-points): 3 s on 4 vCPUs (AMD EPYC).", "Together these used 48 vCPU-minutes."]}}